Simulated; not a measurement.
{"formula": "SiS2", "space_group": "P-3m1", "property": "dielectric response", "method": {"name": "r²SCAN perturbation theory for the field, and r²SCAN+rVV10 finite displacements for the vibrations, at 0 K", "program": "dft", "known_error": "In our tests against measurements, in r²SCAN, electronic permittivities of main-group and closed-shell compounds were typically 4% too high (65 crystals), and static ones under 20 were 4% off (85, mostly measured at room temperature)."}, "notes": ["The indices and the reflectance, at normal incidence, hold well below the gap and above the vibrations, and the polarisability is by Clausius and Mossotti's relation. A single permittivity is a mean over directions, and the single index and the reflectance follow from the mean electronic permittivity. The principal indices are listed lowest first, and the birefringence is their spread.", "Tensors have x along a and y in the plane of a and b, and a Born tensor is that of the atom at its site's listed position, with a row for each direction of the field.", "The listed frequencies are harmonic, at Γ and transverse, with each degenerate set given once. Stability away from Γ wasn't calculated.", "The remaining notes are on the crystal's structure and ground state.", "The gap in r²SCAN+rVV10 is typically 20 to 30% too narrow, by our tests."], "caution": "The crystal's structure or ground state is in some doubt; see the notes after the results.", "structure": {"cell": {"a": 3.281, "c": 5.894}, "sites": [["Si", "1a", 0, 0, 0], ["S", "2d", "1/3", "2/3", 0.2229]], "relaxed_in": "r²SCAN+rVV10", "starting_structure": "a calculated one from the Open Quantum Materials Database"}, "values": {"static_permittivity": 10.7, "electronic_permittivity": 6.22, "ionic_permittivity": 4.46, "refractive_index": 2.49, "principal_refractive_indices": [2.088, 2.673, 2.673], "birefringence": 0.585, "reflectance_below_the_gap": 0.183, "electronic_polarisability_Å3_per_formula_unit": 8.33, "static_permittivity_tensor": [[13.7, 0, 0], [0, 13.7, 0], [0, 0, 4.61]], "electronic_permittivity_tensor": [[7.15, 0, 0], [0, 7.15, 0], [0, 0, 4.36]], "born_charges_e": [{"site": "Si", "mean": 3.27, "tensor": [[4.23, 0, 0], [0, 4.23, 0], [0, 0, 1.35]]}, {"site": "S", "mean": -1.64, "tensor": [[-2.12, 0, 0], [0, -2.12, 0], [0, 0, -0.68]]}], "infrared_active_frequencies_cm-1": [353, 576], "permittivity_that_each_adds": [4.38, 0.08], "other_optical_frequencies_cm-1": [239, 384], "highest_polar_longitudinal_frequency_cm-1": 592}, "measured": ["Measured on SiS2 (bulk chain structure of edge-sharing tetrahedra, Ibam): highest zone-centre phonon 630 cm⁻¹ (Raman)."], "ground_state": {"method": "r²SCAN+rVV10", "program": "dft", "energy_above_hull_meV_per_atom": 98, "magnetic_order": "none"}, "notes_on_the_results": {"notes": ["Of the 4.46 that the ions add to the mean permittivity, 4.38 comes from the vibration at 353 cm⁻¹ (kinetic energy 70% Si and 30% S). The polar vibrations' mean frequency, weighted by what each adds and taken over inverse squares, is 356 cm⁻¹.", "The lowest optical vibration's kinetic energy is 100% S, and the highest one's 70% Si and 30% S.", "The structure's symmetry forbids piezoelectricity.", "The remaining notes are on the crystal's structure and ground state.", "The crystal lies 98 meV per atom above another structure of this formula, one from the Materials Project in space group P2_1/c.", "Another structure of this formula, a measured one (COD 1010272) in space group Ibam, whose strongest bonds, judged by their lengths, form chains, lies 91 meV per atom below the crystal."]}, "run_times": {"this_property": ["r²SCAN+rVV10 finite-difference Γ-point phonons with their ground state (3 atoms, 320 k-points): 13 s on 4 vCPUs (AMD EPYC).", "r²SCAN DFPT permittivity and Born charges with their ground state (3 atoms, 320 k-points, further k-points of its own for the field's response): 7 s on 4 vCPUs (Intel Xeon 6975P-C).", "Together these used 80 vCPU-seconds."]}}